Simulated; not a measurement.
{"formula": "La8FeIn2", "space_group": "C2/m", "property": "altermagnetism and spin splitting", "method": {"name": "r²SCAN", "program": "dft", "known_error": "Its classing of a given order agreed with a second analysis for all 137 antiferromagnets in our tests, so it is as sure as the calculated order and structure."}, "notes": ["The remaining notes are on the crystal's structure and ground state.", "r²SCAN puts the magnetic metals Cr, Fe and Co too low in energy beside many of their compounds, so one that has been made can seem unstable, most of all where that element is among its competing phases.", "r²SCAN can give a metal moments that are too large, or that the real one lacks, and can choose the wrong order."], "values": {"is_altermagnet": false, "largest_spin_moment_within_a_sphere_μB": 1.81}, "structure": {"cell": {"a": 18.845, "b": 5.673, "c": 6.974, "beta": 111.43}, "sites": [["La", "4i", 0.0882, 0, 0.7896], ["La", "4i", 0.1461, 0, 0.3732], ["La", "4i", 0.2879, 0, 0.8189], ["La", "4i", 0.4985, 0, 0.7792], ["Fe", "2a", 0, 0, 0], ["In", "4i", 0.3256, 0, 0.3353]], "relaxed_in": "r²SCAN", "starting_structure": "a calculated one from the Alexandria database"}, "ground_state": {"method": "r²SCAN", "program": "dft", "energy_above_hull_meV_per_atom": 62, "magnetic_order": "antiferromagnetic"}, "notes_on_the_results": {"notes": ["In the calculated order, spins are opposed in all of the Fe–Fe pairs at 5.67 Å and in all at 6.97 Å. The real crystal's pattern can be another.", "It isn't an altermagnet, since a translation takes one spin's atoms to the other's, which makes the two spins' bands the same at every k-point. None of the orders that were searched is one."]}}